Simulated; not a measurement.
{"formula": "AlCrWO6", "space_group": "P-31c", "property": "orbital make-up of the electronic states", "method": {"name": "r²SCAN+U (U = 1 eV on Cr and 3 eV on W), with Löwdin's projections of the states", "program": "our DFT code", "known_error": "In our tests on eleven compounds of Cr to Ni, VASP's U, which acts on other orbitals than our DFT code's, gave the d states 1 to 9 points more of the valence edge, in one made the lowest empty state another band's, and moved the d states' centre up by up to 0.4 eV and the anion's p down by up to 0.6 in the five where those were compared, while another choice of orbitals often changes a share by 10 to 60% of itself."}, "notes": ["Our DFT code projects the states on free atoms' orbitals, made orthogonal by Löwdin's method, and our own script averages over energy, so counts and shares are approximate.", "A shell's centre is the mean energy of the middle 80% of its filled states, over all its element's atoms, and its marks are the means around their 10% and 90% points. Its count includes its share of the bonds, so a formally empty shell has one too.", "What a shell has below the lowest energy that is counted, as in the 2s bands of N, O and F, is left out, so its count can be short.", "Energies are from the valence-band top, and states are counted down to −12 eV. A shell may have gaps between its marks, so its centre is a mean and needn't be a level. Weight in a distant band can pull a mark far out, and the centre too.", "The U lowers the filled states of the shell that it acts on and raises the empty ones, so these figures depend on its size.", "The shares of the highest filled and the lowest empty state are means over any states that are degenerate with them. Those within 0.3 eV can differ, since a flatter band nearby can outweigh that state.", "The rest of the states lies in shells that aren't named, such as most elements' outer s, or in no orbital, as between the atoms. Most metals' empty p shells aren't projected on, so their neighbours' counts and shares take in part of that weight.", "These states are calculated without spin–orbit coupling, which would split W 5d.", "The remaining notes are on the crystal's structure and ground state.", "In our tests on oxides, the gap in r²SCAN with a U missed measured ones by 0.5 eV on average, and was about as often too wide as too narrow.", "r²SCAN+U can choose the wrong magnetic order, or give one to a crystal that really has none."], "structure": {"cell": {"a": 4.891, "c": 8.639}, "sites": [["Al", "2c", "1/3", "2/3", 0.25], ["Cr", "2b", 0, 0, 0], ["W", "2d", "2/3", "1/3", 0.25], ["O", "12i", 0.0027, 0.3442, 0.1313]], "relaxed_in": "r²SCAN+U (U = 1 eV on Cr and 3 eV on W)", "starting_structure": "a calculated one from the Alexandria database"}, "values": {"filled_shells": {"Al 3p": {"electrons_per_atom": 0.6, "centre_eV": -4.68, "lower_mark_eV": -6.2, "upper_mark_eV": -2.1}, "Cr 3d": {"electrons_per_atom": 4.0, "centre_eV": -2.11, "lower_mark_eV": -5.2, "upper_mark_eV": -0.2}, "W 5d": {"electrons_per_atom": 2.9, "centre_eV": -4.97, "lower_mark_eV": -6.6, "upper_mark_eV": -2.0}, "O 2p": {"electrons_per_atom": 5.0, "centre_eV": -3.24, "lower_mark_eV": -6.0, "upper_mark_eV": -1.0}}, "shares_within_0.3_eV_of_the_valence_band_top_percent": {"O 2p": 59, "Cr 3d": 36, "W 5d": 2, "the rest": 2}, "shares_within_0.3_eV_of_the_conduction_band_bottom_percent": {"W 5d": 41, "Cr 3d": 36, "O 2p": 18, "the rest": 6}, "shares_of_the_highest_filled_state_percent": {"O 2p": 64, "Cr 3d": 32, "W 5d": 3, "the rest": 2}, "shares_of_the_lowest_empty_state_percent": {"Cr 3d": 42, "W 5d": 39, "O 2p": 13, "the rest": 6}}, "ground_state": {"method": "r²SCAN+U", "program": "our DFT code", "energy_above_hull_meV_per_atom": 91, "magnetic_order": "antiferromagnetic"}, "run_times": {"this_property": ["Our DFT code, r²SCAN+U single point with density of states (36 atoms, 45 k-points, 588-point k-mesh for the density of states, spin-polarised): 94 s on 16 vCPUs (AMD EPYC)."]}}